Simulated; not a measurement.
{"formula": "W2MoTe2S4", "space_group": "P3m1", "property": "Bader charges", "method": {"name": "r²SCAN+rVV10, with Bader's analysis of the density", "program": "our DFT code", "known_error": "In our tests on over 100 crystals, our DFT code's and VASP's mean charges of an element differed by 0.01 e in the median, and by about 0.3 e at most, in perchlorates, where our DFT code's match a calculation with all the electrons."}, "notes": ["A Bader charge is not an oxidation state: in a salt it's usually smaller, and in an alloy it also counts how the atoms share the space.", "Our own script averages the atoms' charges, and gives any maximum of the density on a bond between two like atoms of a non-metal or metalloid to those atoms.", "The values leave out spin–orbit coupling."], "caution": "The crystal's structure or ground state is in some doubt; see the notes after the results.", "values": {"mean_charges_e": {"W": 1.49, "Mo": 0.58, "Te": -0.27, "S": -0.75}, "mean_basin_volumes_Å3": {"W": 13.3, "Mo": 15.0, "Te": 28.4, "S": 22.6}}, "structure": {"cell": {"a": 3.275, "c": 20.295}, "sites": [["W", "1a", 0, 0, 0], ["W", "1b", "1/3", "2/3", 0.3038], ["Mo", "1a", 0, 0, 0.637], ["Te", "1b", "1/3", "2/3", 0.5432], ["Te", "1b", "1/3", "2/3", 0.7307], ["S", "1a", 0, 0, 0.2285], ["S", "1a", 0, 0, 0.3791], ["S", "1b", "1/3", "2/3", 0.0753], ["S", "1b", "1/3", "2/3", 0.9247]], "relaxed_in": "r²SCAN+rVV10", "starting_structure": "a calculated one from the Alexandria database"}, "ground_state": {"method": "r²SCAN+rVV10", "program": "our DFT code", "energy_above_hull_meV_per_atom": 88, "magnetic_order": "none"}, "notes_on_the_results": {"notes": ["The remaining notes are on the crystal's structure and ground state.", "In r²SCAN+rVV10, a gap as narrow as this crystal's is often half the real one, or less.", "Spin–orbit coupling takes the ground state's density of states at the Fermi level from 0.00 to 0.04 per eV per atom."]}, "run_times": {"this_property": ["Our DFT code, r²SCAN+rVV10 single point with Bader charges (9 atoms, 450 k-points): 54 s on 4 vCPUs (AMD EPYC)."]}}